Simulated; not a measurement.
{"series": "Knocking Hf off bare monoclinic HfO₂(-111), from atom 96", "what_changes": "the kick's angle from the normal, at one azimuth", "about": "These values are gathered from the members' own records, and the series may have further members that aren't given here. A pair of members is compared in the methods that have both. The methods disagree on it if two put it in opposite orders, each by more than any stated margin, and it's otherwise too close to tell if one is within that margin. Signs are counted likewise. A percentage is null where the mean size is within the margin. Agreement between methods doesn't show that they're right.", "quantities": [{"quantity": "the least kick that takes it off, in eV", "methods_and_checks": ["Molecular dynamics in r²SCAN in VASP, on few k-points, with each threshold found to within 3%. Where surfaces are compared, each has one site, chosen for its few bonds to the host, and beside a foreign atom if any is. It needn't be the easiest site. A group's atoms all get the same velocity, and the threshold for a recoil of just one of them could be quite different. A sample was searched again in other functionals. Three thresholds in r²SCAN were checked against electron-beam damage. A threshold's largest part is the energy to free an atom, which was checked by 24 elements' cohesive energies, without zero-point or spin–orbit terms. In r²SCAN those are a mean of 0.36 eV (6%) off, and the differences between elements 0.51 eV (25%), of which 94% have the right sign. The three thresholds meet the marks that were set beforehand, and those differences miss theirs, of 20%. Neither check has a surface of this sort, so it's unchecked."], "members": [{"member": "0°", "note": "HfO₂ leaves. Its own record lists doubts.", "r²SCAN": 16.9}, {"member": "25°", "note": "HfO₂ leaves. Its own record lists doubts.", "r²SCAN": 28.2}, {"member": "50°", "note": "HfO₂ leaves. It probably has to squeeze past another atom. Its own record lists doubts.", "r²SCAN": 36.9}]}, {"quantity": "the frozen removal energy, in eV", "methods_and_checks": ["In VASP, on few k-points. The energy to take the kicked atoms far away with every atom frozen, theirs and the slab's, as single points on the r²SCAN structure. The slab and the free atoms are each neutral, and each the lowest that a few starting spins led to. The other methods start from r²SCAN's electronic states, and only rVV10 has long-range dispersion. Nothing relaxes, so it's more than a desorption energy. It can't be measured."], "members": [{"member": "0°", "note": "Its own record lists doubts.", "r²SCAN": 24.62, "r²SCAN+rVV10": 24.94, "PBEsol": 24.7, "RPBE": 22.29, "HSE06": 24.69}, {"member": "25°", "note": "Its own record lists doubts.", "r²SCAN": 24.62, "r²SCAN+rVV10": 24.94, "PBEsol": 24.7, "RPBE": 22.29, "HSE06": 24.69}, {"member": "50°", "note": "Its own record lists doubts.", "r²SCAN": 24.62, "r²SCAN+rVV10": 24.94, "PBEsol": 24.7, "RPBE": 22.29, "HSE06": 24.69}], "agreement": {"margin": 0.1, "all methods": {"on_each_member's_sign": {"agree": 3, "disagree": 0}, "on_each_pair's_order": {"agree": 0, "disagree": 0, "too_close_to_tell": 3}}, "r²SCAN+rVV10 against r²SCAN": {"on_each_member's_sign": {"agree": 3, "disagree": 0}, "on_each_pair's_order": {"agree": 0, "disagree": 0, "too_close_to_tell": 3}, "mean_difference": 0.32, "mean_absolute_difference_as_percent_of_the_mean_size": 1.3, "mean_absolute_difference_in_changes_between_members_as_percent_of_their_mean_size": null}, "PBEsol against r²SCAN": {"on_each_member's_sign": {"agree": 3, "disagree": 0}, "on_each_pair's_order": {"agree": 0, "disagree": 0, "too_close_to_tell": 3}, "mean_difference": 0.08, "mean_absolute_difference_as_percent_of_the_mean_size": 0.3, "mean_absolute_difference_in_changes_between_members_as_percent_of_their_mean_size": null}, "RPBE against r²SCAN": {"on_each_member's_sign": {"agree": 3, "disagree": 0}, "on_each_pair's_order": {"agree": 0, "disagree": 0, "too_close_to_tell": 3}, "mean_difference": -2.33, "mean_absolute_difference_as_percent_of_the_mean_size": 9.5, "mean_absolute_difference_in_changes_between_members_as_percent_of_their_mean_size": null}, "HSE06 against r²SCAN": {"on_each_member's_sign": {"agree": 3, "disagree": 0}, "on_each_pair's_order": {"agree": 0, "disagree": 0, "too_close_to_tell": 3}, "mean_difference": 0.07, "mean_absolute_difference_as_percent_of_the_mean_size": 0.3, "mean_absolute_difference_in_changes_between_members_as_percent_of_their_mean_size": null}}}]}